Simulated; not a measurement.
{"formula": "AgCd2GaSe2S2", "space_group": "Pm", "property": "band gap", "method": {"name": "HSE06, without phonons or spin–orbit coupling, but for the values that name the coupling", "program": "dft", "known_error": "In our tests on 80 compounds of Cu or Ag, HSE06 missed the measured gap by 0.35 eV on average, and was usually too narrow."}, "notes": ["The change that spin–orbit coupling makes to the gap is from HSE06 made self-consistent with it.", "The remaining notes are on the crystal's structure and ground state.", "r²SCAN+rVV10 puts Cu's and Ag's filled d levels too high, so such a compound's gap is typically 0.6 to 1.1 eV too narrow, and can close."], "caution": "Some of these results are doubtful; see the notes after them.", "values": {"band_gap_eV": 0.18, "gap_type": "direct", "valence_top_at": "Γ", "conduction_bottom_at": "Γ", "least_direct_gap_eV": 0.18, "band_gap_with_spin_orbit_eV": 0.18, "least_direct_gap_with_spin_orbit_eV": 0.18}, "structure": {"cell": {"a": 6.802, "b": 4.057, "c": 7.253, "beta": 91.28}, "sites": [["Ag", "1a", 0, 0, 0], ["Cd", "1b", 0.0036, 0.5, 0.478], ["Cd", "1b", 0.5336, 0.5, 0.1313], ["Ga", "1a", 0.5109, 0, 0.6379], ["Se", "1a", 0.377, 0, 0.9408], ["Se", "1a", 0.8592, 0, 0.6602], ["S", "1b", 0.3934, 0.5, 0.4826], ["S", "1b", 0.8923, 0.5, 0.1574]], "relaxed_in": "r²SCAN+rVV10", "starting_structure": "a calculated one from the Materials Project"}, "ground_state": {"method": "r²SCAN+rVV10", "program": "dft", "energy_above_hull_meV_per_atom": 114, "band_gap_eV": 0.0, "magnetic_order": "none"}, "notes_on_the_results": {"notes": ["In so narrow a gap the coupling may have inverted the bands, which this calculation doesn't check.", "The remaining notes are on the crystal's structure and ground state.", "Another structure of this formula, one from the Materials Project in space group Cm, lies 30 meV per atom below the crystal."]}, "run_times": {"this_property": ["HSE06 single point with band energies, 6 runs (8 atoms): from 24 s (48 k-points, bands at 9 k-points) to 57 s (105 k-points, bands at 7 k-points) on 16 vCPUs (AMD EPYC), summing to 4.0 min.", "HSE06 single point, 2 runs (8 atoms): 50 s (48 k-points) and 2.0 min (105 k-points) on 16 vCPUs (AMD EPYC).", "r²SCAN+SOC single point with band energies (8 atoms, 144 k-points, with a search for the band edges over many further k-points): 34 s on 16 vCPUs (AMD EPYC).", "HSE06+SOC single point with band energies, 3 runs (8 atoms, 48 k-points): from 3.4 min (bands at 2 k-points) to 4.5 min (bands at 5 k-points) on 16 vCPUs (AMD EPYC), summing to 12 min.", "r²SCAN single point, 2 runs (8 atoms): 11 s (48 k-points) and 29 s (192 k-points) on 4 vCPUs (AMD EPYC).", "r²SCAN single point (8 atoms, 450 k-points): 17 s on 16 vCPUs (AMD EPYC).", "r²SCAN single point with band energies, 2 runs (8 atoms, 216 k-points): 25 s (bands at 323 k-points) and 53 s (bands at 1,036 k-points) on 16 vCPUs (AMD EPYC).", "r²SCAN single point with band energies, 2 runs (8 atoms, 216 k-points): 30 s (bands at 41 k-points) and 31 s (bands at 30 k-points) on 4 vCPUs (AMD EPYC).", "Together these used 5.7 vCPU-hours."]}}